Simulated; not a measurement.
{"formula": "Cs2Pb2Te3", "space_group": "C2/c", "property": "relaxed structure and formation energy", "method": {"name": "r²SCAN+rVV10", "program": "dft", "known_error": "On compounds with a large volume per atom in our tests, it missed measured formation enthalpies by 0.06 eV per atom and volumes by 1.7% on average. Its competing phases and elements may have used any of our builds. Put on one zero, their energies agreed within 0.13 meV per atom in nine of ten, but about one magnetic run in fifty ended in another state."}, "notes": ["The values with spin–orbit coupling rest on a further run, with no atom moved. All the others leave it out. In our tests on four compounds of Pb, formation energies lay 0.12 eV per atom below measured enthalpies on average without the coupling, and 0.03 below with it.", "The hull is built from a list of measured and predicted phases of these elements, in the same method. Most of those were relaxed by a learned potential and then loosely by DFT, which in a few left the potential's cell as it was.", "Without spin–orbit coupling, which lowers free atoms of Tl, Pb, Bi and Po, the cohesive energy is too high.", "A label such as Te1 counts that element's sites, in the structure's order.", "The formation energy is relative to bcc Cs, fcc Pb and trigonal Te.", "Our list of phases has no other structure of this formula, so none was compared.", "Its two gaps alone don't show whether spin–orbit coupling has inverted the bands.", "Without spin–orbit coupling, the gap in r²SCAN+rVV10 of a compound of Pb, Bi or Po can be far wider than the real one, as it is in PbTe and Bi₂Te₃.", "With spin–orbit coupling a gap in r²SCAN+rVV10 is usually too narrow, unless the bands are inverted, so it needn't be nearer the real one than the gap without."], "values": {"formation_energy_eV_per_atom": -0.836, "energy_above_hull_meV_per_atom": 4, "cohesive_energy_eV_per_atom": 3.02, "band_gap_eV": 0.96, "gap_is_direct": false, "least_direct_gap_eV": 1.08, "density_g_per_cm3": 5.91, "volume_Å3_per_atom": 42.64, "magnetic_order": "none", "formation_energy_with_spin_orbit_eV_per_atom": -0.798, "band_gap_with_spin_orbit_eV": 0.65, "least_direct_gap_with_spin_orbit_eV": 0.72, "dimensions_of_bonding": 3, "is_polar": false, "nearest_neighbours_Å": {"Pb–Te": 3.03, "Cs–Te": 3.78}, "neighbours": {"Cs": "6 Te at 3.78 to 3.99 Å", "Pb": "5 Te at 3.03 to 3.54 Å [distorted PbTe₅ trigonal bipyramid]", "Te1": "4 Pb (2 at 3.12 and 2 at 3.44 Å) and 4 Cs (2 at 3.85 and 2 at 3.99 Å)", "Te2": "3 Pb (1 at 3.03, 1 at 3.21 and 1 at 3.54 Å) and 4 Cs at 3.78 to 3.92 Å"}, "lowest_mixture_of_other_formulas": [{"formula": "Cs6PbTe4", "space_group": "P6_3mc", "share_of_atoms": 0.524, "formation_energy_eV_per_atom": -1.159, "structure_is_by_analogy": true}, {"formula": "PbTe", "space_group": "Fm-3m", "share_of_atoms": 0.476, "formation_energy_eV_per_atom": -0.489, "structure_is_from": "the Materials Project"}], "energy_above_that_mixture_meV_per_atom": 4}, "structure": {"cell": {"a": 14.426, "b": 10.288, "c": 8.373, "beta": 106.09}, "sites": [["Cs", "8f", 0.0907, 0.2019, 0.0437], ["Pb", "8f", 0.173, 0.4248, 0.5562], ["Te", "4e", 0, 0.4919, 0.25], ["Te", "8f", 0.1786, 0.1415, 0.6556]], "relaxed_in": "r²SCAN+rVV10", "before_relaxation": {"source": "a calculated one from the Open Quantum Materials Database", "space_group": "C2/c", "cell": {"a": 14.585, "b": 10.365, "c": 8.51, "beta": 105.93}, "sites": [["Cs", "8f", 0.0832, 0.1985, 0.0349], ["Pb", "8f", 0.1727, 0.4225, 0.5605], ["Te", "4e", 0, 0.4931, 0.25], ["Te", "8f", 0.1897, 0.1343, 0.6744]]}}, "notes_on_the_results": {"notes": ["DFT reaches this structure both by itself and after a learned potential has taken the relaxation's first steps. No distortion of lower symmetry was looked for, except any that an order of spins or orbitals brings, so the crystal may be unstable against one.", "Through its 5 Te, Pb shares edges with 4 Pb, and corners with 4 Pb (Pb–Te–Pb 139 to 154°). That count leaves out Cs.", "No moments survive from a start with parallel spins.", "The band gap is indirect, from Γ to a point near k = (0.61, 0.17, −0.17). At their nearest, the two edges' k-points lie 0.29 Å⁻¹ apart. The least direct gap lies at a point near k = (0.43, 0, −0.14). Here k is in the reciprocal axes of the conventional cell."]}, "run_times": {"relaxation_and_ground_state": ["The learned potential PET-MAD, first guess at the structure, which DFT may not use (14 atoms): 12 s on 4 vCPUs (AMD EPYC).", "r²SCAN+rVV10 single point, 3 runs (14 atoms): from 15 s to 2.0 min (both of those: 18 k-points, spin-polarised) on 4 vCPUs, summing to 2.6 min.", "r²SCAN+rVV10 relaxation, 3 runs (14 atoms): from 28 s (18 k-points, 8 steps) to 36 s (75 k-points, 2 steps) on 4 vCPUs, summing to 92 s.", "r²SCAN+rVV10 single point with band energies, 2 runs (14 atoms, 48 k-points): 26 s (bands at 11 k-points) and 87 s (bands at 76 k-points) on 4 vCPUs (Intel Xeon).", "r²SCAN+rVV10 single point with band energies (14 atoms, 48 k-points, bands at 31 k-points): 15 s on 16 vCPUs (AMD EPYC).", "r²SCAN+rVV10+SOC single point with band energies (14 atoms, 24 k-points, bands at 10 k-points): 36 s on 4 vCPUs (Intel Xeon 6975P-C).", "r²SCAN+rVV10+SOC single point with band energies (14 atoms, 24 k-points, with a search for the band edges over many further k-points): 35 s on 16 vCPUs (AMD EPYC).", "Together these used 41 vCPU-minutes."]}}